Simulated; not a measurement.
{"material": "amorphous Ga₅₀In₄₃Zn₇ oxide", "nominal_atomic_percent": {"Ga": 20.28, "In": 17.44, "O": 59.43, "Zn": 2.84}, "how_its_cells_were_made": "The learned potential PET-MAD-S 1.6 cooled 6 melts of about 101 atoms (starting temperature 3100 to 3700 K) at 68 to 81 K/ps, with its pressure corrected to DFT's, to 45% of their starting temperature, and then to 300 K in a few ps. VASP, in r²SCAN+rVV10 without spin, then relaxed each glass's atoms and volume at 0 K. Springs kept the hot anions from pairing. So fast a quench leaves more disorder than a real glass has, and the composition may really crystallise or unmix.", "cell": "Number 2 of 6. One cell's values scatter about the glass's.", "atoms_in_the_cell": {"Ga": 21, "In": 17, "O": 60, "Zn": 3}, "structure": {"method": "A learned potential's quench, last relaxed in r²SCAN+rVV10 by our DFT code.", "cubic_cell_side_angstrom": 10.812, "positions_angstrom": {"Ga": [[2.0, 6.72, 1.05], [9.1, 7.85, 4.92], [7.97, 3.2, 7.85], [9.75, 8.03, 9.12], [6.9, 5.74, 10.75], [0.51, 2.1, 4.69], [0.4, 2.94, 1.31], [8.23, 1.33, 1.8], [3.74, 5.15, 3.27], [9.98, 5.29, 0.24], [10.76, 3.11, 8.64], [6.04, 2.37, 10.09], [3.82, 6.97, 5.77], [7.25, 10.16, 9.64], [5.71, 0.03, 1.65], [2.34, 4.14, 6.2], [2.06, 9.16, 9.71], [0.76, 8.71, 3.33], [7.21, 10.29, 4.55], [3.12, 9.79, 1.7], [3.73, 4.22, 0.11]], "In": [[6.69, 4.04, 2.27], [8.45, 8.3, 1.39], [10.02, 5.42, 6.65], [1.29, 8.23, 6.73], [2.19, 0.82, 7.34], [5.03, 4.99, 8.15], [2.73, 1.35, 10.4], [8.51, 2.51, 4.96], [6.8, 8.24, 6.96], [5.05, 8.02, 10.27], [3.98, 10.03, 4.66], [10.53, 10.46, 0.51], [3.18, 2.19, 2.79], [0.5, 5.25, 3.68], [5.95, 7.58, 3.19], [9.57, 10.76, 6.94], [5.18, 2.22, 5.62]], "O": [[1.11, 2.08, 2.96], [9.01, 7.04, 10.52], [0.04, 8.58, 4.99], [6.98, 1.09, 5.45], [2.34, 3.0, 0.89], [7.99, 8.19, 3.42], [3.17, 8.67, 5.92], [8.1, 6.83, 6.27], [10.62, 3.62, 10.4], [10.35, 3.67, 5.06], [4.74, 3.6, 3.2], [5.82, 9.87, 0.08], [3.3, 5.49, 1.49], [9.94, 1.5, 1.18], [4.17, 0.6, 6.6], [5.61, 4.39, 0.5], [2.44, 7.82, 8.53], [3.96, 0.7, 1.37], [5.88, 9.05, 5.06], [1.0, 4.36, 7.59], [6.65, 5.62, 3.61], [1.35, 7.04, 2.74], [1.24, 1.78, 8.93], [9.31, 1.89, 7.81], [2.32, 4.38, 4.21], [3.17, 10.56, 9.04], [3.43, 5.26, 9.44], [8.43, 10.15, 0.3], [7.28, 10.79, 2.75], [6.58, 3.69, 8.9], [10.32, 9.07, 2.04], [4.18, 3.8, 6.58], [9.89, 6.18, 4.73], [7.2, 3.67, 6.16], [4.44, 1.1, 4.01], [8.2, 4.8, 0.75], [0.81, 6.25, 10.57], [6.58, 0.95, 8.94], [10.59, 7.13, 7.75], [8.51, 9.31, 8.43], [2.21, 9.84, 3.31], [1.79, 10.48, 0.5], [2.31, 6.09, 6.3], [6.61, 1.73, 0.93], [3.1, 8.25, 0.44], [1.93, 2.26, 5.84], [6.1, 6.48, 9.3], [0.2, 9.2, 9.75], [9.93, 0.95, 5.04], [5.4, 6.46, 6.59], [0.73, 10.22, 7.13], [5.82, 9.1, 8.51], [10.68, 4.6, 1.9], [8.37, 9.48, 5.77], [4.15, 6.78, 3.95], [6.47, 7.29, 1.07], [4.25, 2.63, 9.86], [4.81, 9.36, 2.59], [8.11, 2.75, 2.99], [9.25, 4.44, 8.26]], "Zn": [[4.96, 10.8, 8.22], [1.71, 5.97, 8.78], [6.86, 5.51, 5.47]]}}, "density": {"method": "The volume that VASP's r²SCAN+rVV10 gave after the learned potential's quench.", "known_error": "It was 4% from the measured density (root mean square) in 45 oxide glasses and dense films.", "g_per_cm3": 6.01}, "thermal_conductivity": {"method": "Calculated by the harmonic theory of Allen and Feldman, in r²SCAN+rVV10 without spin, by our plane-wave PAW DFT code. That relaxed the cell's atoms again at its volume, to 0.003 eV/Å, and found its force constants by perturbation theory, at 500 eV and Γ. They were interpolated to 4×4×4 wavevectors, with the long-ranged forces of the Born charges. A mode's diffusivity sums its couplings to the others by the heat flux, and we gave that sum's delta function a Gaussian's standard deviation of 1 meV, which is four spacings of the lower half of the modes. The modes have Bose–Einstein statistics, and the structure is frozen at every temperature. Anharmonicity, the long free paths of sound waves, any electrons' heat and a film's interfaces are left out.", "known_error": "It usually reads low, and it failed its check on films. For about 55 bulk oxide glasses at room temperature, it gave a median 0.8 of the measured value, and 0.65 to 1.1 for eight in ten. About a quarter of those were measured as diffusivities, which we multiplied by our own heat capacities. For 19 oxide and nitride films the median was 0.8 too, but that range was 0.5 to 1.6, and it predicted the changes between one laboratory's films no better than assuming none. In–Zn and In–Ga–Zn oxides read 0.45 to 0.75, and no oxide of Hf or Zr could be checked. Other temperatures are nearly unchecked, and the cold values can be much lower still, as Si₃N₄'s was at 100 K.", "at_300_k_w_per_m_k": 0.781, "along_x_y_and_z_at_300_k_w_per_m_k": [0.814, 0.759, 0.769], "by_temperature_w_per_m_k": {"100 K": 0.444, "150 K": 0.58, "200 K": 0.672, "250 K": 0.736, "300 K": 0.781, "400 K": 0.836, "500 K": 0.866, "600 K": 0.884}}, "dielectric_response": {"method": "Perturbation theory in r²SCAN+rVV10 by our DFT code, on a shifted 2×2×2 mesh, with the ions' part from the harmonic modes at Γ. One soft mode can dominate that part in a cell.", "known_error": "These weren't themselves checked against measurements. In 356 oxide cells both constants were a median 2% above those of a method in VASP, whose static constant erred by about 25% against measured oxides. That one was 1.6 to 1.8 times too high for five of nine films with much La or Zr, and only 0.4 to 0.6 of the four highest measured constants, those of Nb₂O₅, SrTa₂O₆, LaLuO₃ and a bismuth borate.", "electronic_dielectric_constant": 4.01, "static_dielectric_constant": 13.5, "mean_born_charges_e": {"Ga": 2.95, "In": 3.23, "O": -2.06, "Zn": 2.14}}, "run_times": ["r²SCAN+rVV10 relaxation, perturbation theory with a field and Allen–Feldman sums in our DFT code (101 atoms): 709 s on 16 vCPUs (AMD EPYC)."]}